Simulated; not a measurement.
{"formula": "BaErCuS3", "space_group": "Cmcm", "property": "band gap", "method": {"name": "HSE06, without phonons or spin–orbit coupling", "program": "our DFT code", "known_error": "In our tests on 80 compounds of Cu or Ag, HSE06 missed the measured gap by 0.35 eV on average, and was usually too narrow."}, "notes": ["Real 4f levels can lie within the gap, and absorb light below it.", "Coordinates of k are in the reciprocal axes of the conventional cell.", "The remaining notes are on the crystal's structure and ground state.", "Er is calculated as trivalent, with its 4f electrons held in the core, so their moment and levels are left out. Its PAW file is pslibrary's, regenerated with an added f projector that was set by agreement with VASP."], "caution": "The crystal's structure or ground state is in some doubt; see the notes after the results.", "structure": {"cell": {"a": 3.984, "b": 13.522, "c": 10.139}, "sites": [["Ba", "4c", 0, 0.256, 0.25], ["Er", "4a", 0, 0, 0], ["Cu", "4c", 0, 0.5322, 0.25], ["S", "4c", 0, 0.9351, 0.25], ["S", "8f", 0, 0.3696, 0.562]], "relaxed_in": "r²SCAN", "starting_structure": "a calculated one from the Materials Project"}, "values": {"band_gap_eV": 2.08, "gap_type": "indirect", "valence_top_at": "Γ", "conduction_bottom_at": "zone-boundary point k = (0, 1, 0)", "least_direct_gap_eV": 2.33, "least_direct_gap_at": "zone-boundary point k = (0, 1, 0)"}, "ground_state": {"method": "r²SCAN", "program": "our DFT code", "energy_above_hull_meV_per_atom": 0, "band_gap_eV": 1.39, "magnetic_order_without_4f_moments": "none"}, "notes_on_the_results": {"notes": ["The remaining notes are on the crystal's structure and ground state.", "Learned potentials relaxed some other structures of this formula and put them higher, and DFT didn't calculate them, so one may still be lower."]}, "run_times": {"this_property": ["Our DFT code, HSE06 single point with band energies (12 atoms, 81 k-points, bands at 4 k-points): 3.6 min on 16 vCPUs (AMD EPYC)."]}}